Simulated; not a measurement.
{"formula": "BaNi2Ge2", "space_group": "C2/m", "property": "optical response and colour of a metal", "method": {"name": "r²SCAN", "program": "dft", "known_error": "In our tests on 21 metals, its reflectance near 633 nm missed the measured one by 4 percentage points in the median, but by 19 to 28 in copper, TiN and AuAl₂, and in an earlier test by 38 in VN."}, "notes": ["The spectrum is that of independent particles, without local fields or spin–orbit coupling. The free electrons' damping isn't calculated, but taken as 0.1 eV. The transitions between bands are smeared by 0.1 eV, and their lifetimes, which would smooth peaks and dips, are left out.", "A reflectance is a flat surface's at normal incidence, and the colour is that of its mirror reflection in daylight. They and ε are means over polarisations. The film is free-standing and has that mean ε, and the sunlight is AM1.5G. The sphere is far smaller than the wavelength, and a value for a range is a mean over photon energy.", "The lowest plasmon is taken as the first energy at which ε₁ rises through zero with an ε₂ under 2, or under 5 if that zero is sharp. The strongest peak of energy loss can lie far higher. Over 8 eV ε₁ often grazes zero, so the plasmon can be many eV wide, and another zero could have counted. Its energy hasn't been tested against measurement."], "structure": {"cell": {"a": 5.531, "b": 6.527, "c": 6.13, "beta": 111.83}, "sites": [["Ba", "2a", 0, 0, 0], ["Ni", "4h", 0, 0.2035, 0.5], ["Ge", "4i", 0.3668, 0, 0.6485]], "relaxed_in": "r²SCAN", "starting_structure": "a calculated one from the Alexandria database"}, "values": {"unscreened_plasma_energy_of_free_electrons_eV": 3.19, "least_unscreened_plasma_energy_over_polarisations_eV": 2.96, "polarisation_of_plasmon_and_onset": "in the direction in which the crystal conducts best", "lowest_plasmon_eV": 12.17, "interband_onset_eV": null, "reflectance_percent": {"450 nm": 36, "550 nm": 44, "633 nm": 52, "650 nm": 53}, "permittivity_at_633_nm": {"ε1": -3.2, "ε2": 14}, "interband_ε2": {"0.5 eV": 21, "0.75 eV": 18, "1 eV": 19, "1.25 eV": 29, "1.5 eV": 22, "2 eV": 13, "3 eV": 8.1, "5 eV": 6.7}, "plasmonic_quality_−ε1/ε2_at_633_nm": 0.22, "colour_CIELAB": {"L*": 73, "a*": 2, "b*": 10, "C*": 10}, "sunlight_absorbed_by_an_opaque_piece_percent": 50, "daylight_through_a_10_nm_film_percent": 38, "width_of_hyperbolic_range_eV": 0.0, "absorption_of_a_small_sphere_in_water_um2_per_um3": {"400 to 700 nm": 22, "700 to 1350 nm": 6.3}, "mean_interband_ε2_from_800_to_2500_nm": 22}, "ground_state": {"method": "r²SCAN", "program": "dft", "energy_above_hull_meV_per_atom": 0, "magnetic_order": "none"}, "notes_on_the_results": {"notes": ["The free electrons' plasma energy is 3.19 eV (3.4 at 40° from c, 3.2 at 18° from a and 3.0 along b). The plasmon is given for light polarised in the direction in which the crystal conducts best. That polarisation's ε₁ first rises through zero at 1.05 eV, but with an ε₂ of 13 that is too damped to count as a plasmon. The lowest zero that is sharp, or has little loss, is the plasmon at 12.17 eV.", "Up to 8 eV, the mean ε₂ of the transitions between bands has local peaks of 29 at 1.2 eV and 7.7 at 5.3 eV. For light polarised in the direction in which the crystal conducts best, the ε₂ of the transitions between bands is already over 1 at 0.3 eV, the lowest energy that is looked at, so no onset is given. A clear window, in which it stays under 1 just above the plasmon, is looked for only where the plasmon lies under 5 eV.", "At 633 nm, by axis, ε is −4.9 + 14i along b, −4.8 + 20i at 15° from a and 0.09 + 8.9i at 37° from c. Depending on the polarisation, the reflectance runs from 40 to 59%, a contrast of 19 points.", "The absorption of a small sphere of it in water has no strong, clear peak between 0.5 and 5 eV, but rises to 52 μm² per μm³ by 5 eV. The sphere's plasmon needs ε₁ near −3.5 and a small ε₂.", "From 5.17 eV to 6.19 eV, ε₁ is negative for one polarisation and positive for another, and that is the widest of several such stretches. But to count as hyperbolic it has to be larger in size than ε₂ in both, and no such range is 0.05 eV wide. Within that stretch it comes nearest at 5.46 eV, where ε is −0.84 + 6.9i nearly perpendicular to the bc plane and 1.0 + 8.4i at 6° from c."]}, "run_times": {"this_property": ["r²SCAN single point with independent-particle optics (5 atoms, 700 k-points, 84 bands, k·p interpolation between the k-points): 1.9 min on 4 vCPUs (Intel Xeon)."]}}